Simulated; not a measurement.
{"formula": "Na2PtSe2", "space_group": "Cmc2_1", "property": "lattice thermal conductivity", "of": {"temperature_K": 300}, "method": {"name": "the phonons' Boltzmann equation with three-phonon, four-phonon and isotope scattering, and wave-like tunnelling between branches, on forces from r²SCAN", "program": "The DFT code, phono3py 4.13 and FourPhonon 1.3, with our own scripts for the force constants", "known_error": "In our test of r²SCAN near 300 K on 7 crystals with such strongly damped phonons, it was typically a factor of 1.4 from the measured value, and mostly too low."}, "notes": ["The crystal is taken as perfectly ordered, and any mixing of its elements on one kind of site, as in a solid solution, would usually lower the conductivity, and greatly if their masses differ widely.", "The conductivity is a mean over directions, for the perfect lattice as it is at 0 K, whether or not that survives to this temperature.", "The force constants were fitted to the forces in 142 randomly displaced supercells, with Born charges found by perturbation theory with r²SCAN.", "The strongest bonds set the cubic forces' share, which says little of a loosely held atom.", "The carriers' medians are weighted by the heat that each mode carries, and that of the free path needn't be the product of the other two. These medians follow whichever modes still carry the heat, so more scattering can raise them.", "The carriers' speed along a direction is only its part that way, and the figures that name no direction are of the mean.", "Branches are counted from the lowest at each wavevector.", "The phonons' mesh has 850 wavevectors, and a listed mode's share of the heat is that of all its equivalent wavevectors together. The modes nearest Γ also stand for the longer waves that the mesh misses, so their shares, and those of the lowest frequencies, depend on the mesh. The four-phonon rates are sampled at random, so the lifetime and share of a mode that is scattered mostly that way can be far off.", "Tunnelling between branches is in the conductivity, and is left out of the shares of the heat and of the medians.", "An element's sites are numbered in the order in which the structure lists them.", "Wavevectors q are in the reciprocal axes of the conventional cell.", "The values leave out spin–orbit coupling.", "The remaining notes are on the crystal's structure and ground state.", "The gap in r²SCAN is typically 20 to 30% too narrow, by our tests."], "caution": "Some of these results are doubtful; see the notes after them.", "values": {"conductivity_W_per_m_K": 1.9, "conductivity_by_axis_W_per_m_K": {"a": 4.3, "b": 0.82, "c": 0.68}, "isotopically_pure_conductivity_W_per_m_K": 2.0, "conductivity_in_100_nm_grains_W_per_m_K": 1.6, "conductivity_by_axis_within_one_100_nm_grain_W_per_m_K": {"a": 3.6, "b": 0.64, "c": 0.52}, "frequency_below_which_heat_is_carried_in_100_nm_grains_cm-1": {"50%": 51, "90%": 111}, "percent_of_heat_by_the_lowest_three_branches_in_100_nm_grains": 45, "lattice_thermal_diffusivity_mm2_per_s": 1.1, "isochoric_heat_capacity_MJ_per_m3_K": 1.76, "heat_carriers": {"median_free_path_nm": 11, "median_speed_km_per_s": 2.1, "median_lifetime_ps": 4.6, "percent_of_heat_capacity_that_carries_half_the_heat": 2.2}, "heat_carriers_along_the_best_direction": {"median_speed_km_per_s": 2.4, "median_lifetime_ps": 4.2, "percent_of_heat_capacity_that_carries_half_the_heat": 1.9}, "heat_carriers_along_the_worst_direction": {"median_speed_km_per_s": 1.1, "median_lifetime_ps": 12, "percent_of_heat_capacity_that_carries_half_the_heat": 0.2}, "frequency_below_which_heat_is_carried_cm-1": {"50%": 48, "90%": 101}, "percent_of_heat_by_frequency_cm-1": {"0 to 20": 11, "20 to 40": 32, "40 to 60": 26, "60 to 80": 15, "80 to 100": 6, "100 to 120": 4, "120 to 140": 3, "over 140": 3}, "percent_of_heat_by_branch": {"1": 11, "2": 19, "3": 21, "4": 13, "5": 12, "6": 8, "7 to 30": 16}, "modes_that_carry_the_most_heat": [{"branch": 3, "at": "q = (1/17, 0, 0)", "equivalent_wavevectors": 2, "frequency_cm-1": 24, "speed_km_per_s": 4.5, "lifetime_ps": 64, "percent_of_heat": 5.2}, {"branch": 3, "at": "q = (1/17, 0, 1/5)", "equivalent_wavevectors": 4, "frequency_cm-1": 26, "speed_km_per_s": 4.1, "lifetime_ps": 17, "percent_of_heat": 2.2}, {"branch": 2, "at": "q = (1/17, 1/5, 1/5)", "equivalent_wavevectors": 8, "frequency_cm-1": 22, "speed_km_per_s": 2.1, "lifetime_ps": 36, "percent_of_heat": 2.2}, {"branch": 3, "at": "q = (1/17, 1/5, 0)", "equivalent_wavevectors": 4, "frequency_cm-1": 27, "speed_km_per_s": 3.9, "lifetime_ps": 15, "percent_of_heat": 1.8}, {"branch": 4, "at": "q = (2/17, 0, 0)", "equivalent_wavevectors": 2, "frequency_cm-1": 48, "speed_km_per_s": 4.3, "lifetime_ps": 28, "percent_of_heat": 1.6}, {"branch": 5, "at": "q = (2/17, 0, 1/5)", "equivalent_wavevectors": 4, "frequency_cm-1": 49, "speed_km_per_s": 4.2, "lifetime_ps": 14, "percent_of_heat": 1.5}, {"branch": 2, "at": "q = (0, 0, 1/5)", "equivalent_wavevectors": 2, "frequency_cm-1": 10, "speed_km_per_s": 1.6, "lifetime_ps": 110, "percent_of_heat": 1.4}, {"branch": 5, "at": "q = (2/17, 1/5, 1/5)", "equivalent_wavevectors": 8, "frequency_cm-1": 50, "speed_km_per_s": 3.8, "lifetime_ps": 7.2, "percent_of_heat": 1.2}], "heat_capacity_weighted_anharmonic_linewidth_percent_of_frequency": 4.1, "cubic_forces_at_classical_thermal_displacements_percent_of_harmonic": 23, "four_phonon_percent_of_heat_carrying_phonons_scattering": 16, "tunnelling_percent_of_conductivity": 8}, "structure": {"cell": {"a": 3.709, "b": 10.748, "c": 11.309}, "sites": [["Na", "4a", 0, 0.0618, 0], ["Na", "4a", 0, 0.3253, 0.2287], ["Pt", "4a", 0, 0.3632, 0.882], ["Se", "4a", 0, 0.0511, 0.2611], ["Se", "4a", 0, 0.2225, 0.503]], "relaxed_in": "r²SCAN", "starting_structure": "a calculated one from the Materials Project"}, "ground_state": {"method": "r²SCAN", "program": "dft", "energy_above_hull_meV_per_atom": 0, "magnetic_order": "none"}, "notes_on_the_results": {"notes": ["The conductivity would be 21% higher without four-phonon scattering, and 2% lower in the relaxation-time approximation.", "Our own correction for the longest sound waves, which phono3py's mesh samples poorly, gives 8% of the conductivity.", "The grains' walls are taken to scatter every phonon. The conductivity in grains includes 0.15 W/(m K) of tunnelling, which was calculated again with the walls' scattering added to the modes' widths. The values by axis within one grain include tunnelling.", "Tunnelling isn't calculated again for the mean values without four-phonon scattering and with one isotope of each element, but is held at 0.15 W/(m K).", "By the fitted force constants, the lowest optical mode at Γ is 21 cm⁻¹, moving the atoms mostly along a, with 52% of its kinetic energy on Pt and 40% on Se (20% on Se1 and 20% on Se2); and the lowest mode of the waves that double the cell, at q = (0, 0, 1/2), is 15 cm⁻¹, moving the atoms mostly along a, with 50% of its kinetic energy on Pt and 40% on Se (20% on Se1 and 20% on Se2). Under 40 cm⁻¹ the fit can be off by tens of cm⁻¹, and can hide a weak instability. A mode can be low because its atoms are heavy, so these shares needn't show which atom is held most loosely.", "At 300 K its phonons are strongly damped. Heat then also shifts their frequencies, which is left out, and can change the value by a third or more.", "A separate calculation of its harmonic spectrum, by frozen waves, found no imaginary mode at its own wavevectors.", "The remaining notes are on the crystal's structure and ground state.", "An estimate puts this formula's other structure higher. It rests on a stored DFT result in the DFT code's r²SCAN+rVV10, shifted by a fit to the scale of the DFT code's r²SCAN. Only the shift depends on a structure that a learned potential relaxed."]}, "run_times": {"this_property": ["Drawing of randomly displaced supercells: 2 s on 4 vCPUs (AMD EPYC).", "r²SCAN single point, 120 runs: from 8 s (40 atoms, 9 k-points) to 27 s (50 atoms, 16 k-points) on 16 vCPUs (AMD EPYC), summing to 29 min.", "r²SCAN single point, 26 runs (30 atoms): from 22 s to 29 s (both of those: 12 k-points) on 4 vCPUs (AMD EPYC), summing to 11 min.", "r²SCAN DFPT permittivity and Born charges with their ground state (10 atoms, 80 k-points, further k-points of its own for the field's response): 47 s on 16 vCPUs (AMD EPYC).", "phono3py and FourPhonon, phonon Boltzmann transport with three-phonon scattering and randomly sampled four-phonon processes, after a fit of force constants to given forces (10 atoms, 850 three-phonon q-points): 3.8 min on 16 vCPUs (Intel Xeon).", "Together these used 9.8 vCPU-hours."]}}